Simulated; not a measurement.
{"fragment": "TiCpCl3", "formula": "TiC5H5Cl3", "covered_by": "CH3*, 10 in the cell, or 7.3 a nm²", "abbreviations": {"Cp": "cyclopentadienyl, C5H5"}, "face": "γ-TiAl(110)", "about": "Part of a network of reactions for the thermal atomic layer deposition of TiAl on itself. The slab was cut from the crystal at rev-vdW-DF2's lattice (a = 2.808, c = 4.064 Å), and is 8.4 Å thick, with its lowest 57% of atoms held and Al outermost. Its indices are those of the usual four-atom cell, whose a is √2 times that one. In rev-vdW-DF2 it had the lowest surface energy, by only 1 to 3%, of 8 endings of 5 low-index faces that aren't polar, each in its smallest cell, at chemical potentials midway between those of the film's equilibria with its two neighbouring solids. In rev-vdW-DF2's tests of this slab with Cl, CO and an adatom, a finer k-mesh than the energies' moved an energy of adsorption by up to 0.02 eV (1.3%), a wider cell (where the site was the same) by 0.02 eV (1.4%), and more held layers by 0.09 eV (6.0%), where the percentages are of those energies' mean size. The film is taken to be this form of the crystal, though it may grow in another, or be amorphous. The clean slab has no moment in rev-vdW-DF2, but r²SCAN+rVV10 has a magnetic state that is 5 meV an atom lower, which isn't used.", "method": "Plane-wave PAW DFT in our DFT code. rev-vdW-DF2 made the structures and vibrations, from starts that learned potentials proposed, and r²SCAN+rVV10, optB88-vdW and RPBE are single points on those structures. optB88-vdW is close kin to rev-vdW-DF2, so their agreement shows little. RPBE has no dispersion, so it binds large fragments too weakly, to the slab and to each other. A star marks what is adsorbed. Energies are electronic, with no zero-point energy unless they say so. PET-MAD ran with D3 dispersion. The slab is Al48Ti36, with its lowest 48 atoms held, in a cell of 1.37 nm² by 30 Å, with a dipole correction. Its k-mesh is 2×2 shifted for structures and 3×3 for energies, which are extrapolated from a Gaussian smearing of 0.2 eV. Each energy had a search for lower electronic states. rev-vdW-DF2's also tested for a magnet, and the other methods have spin only where it found one. In a bond or a structure the slab's atoms are marked (s) and the layer's (l), and z is from the slab's highest atom under the layer alone. Atoms count as bonded within 1.22 times the sum of their covalent radii plus 0.1 Å, and hollows of different stacking aren't told apart. Wavenumbers are with the slab held still, so by the reduced mass the stretch of a bond to one of its atoms is too low, by up to about half where that atom is much the lighter. The layer is held still too, so the stretch of a heavy atom's bond to one of its light atoms can be several times too low. The layer's copies are spectators, and whatever the equation names is added to them. Every structure has that same count, which stay whole on the slab but are arranged anew, and its energy is taken against the layer alone, as its own search arranged it, which needn't be the lowest way. What is added can squeeze the spectators into the rest of a small cell, which can cost more than on a wide face at this coverage. Only a metal atom that is added, bare or in a complex, may bond to spectators, and not if one of its ligands is their like. Any other bond to one counts as another species, and so as another step. Whether such a layer would form, or last at a process's temperature, isn't tested here.", "the_layer_alone_in_rev-vdW-DF2": {"copies_by_their_bonds": {"C to 1 Al": 8, "C to 1 Al and 2 Ti; H to 1 Ti (×2)": 2}, "it_rebuilds_the_face": "It moves atoms of the slab by up to about 1.2 Å."}, "known_errors": ["Against 9 binding energies of H, O and small molecules on Ru, Rh and Ir, derived from measurements, the mean absolute error was 0.33 eV (29% of the mean size) in rev-vdW-DF2, 0.49 (43%) in r²SCAN+rVV10, 0.33 (29%) in optB88-vdW and 0.29 (25%) in RPBE. In rev-vdW-DF2, all of them were too strong. RPBE's error is mostly that of NH₃ and two alkanes, which it binds too weakly or not at all. In rev-vdW-DF2, 7 differences between them of over 0.2 eV (0.61 on average) were 25% off, and 100% had the right sign. So rev-vdW-DF2 missed our pass mark (0.2 eV and 25%, with differences under 50% off and 85% right in sign). Trends between faces are barely tested. No measured case had a halogen, a precursor or a large ligand, or was on Mo or a compound.", "In all 26 whole reactions that were checked against tabulated enthalpies (of metal halides, carbonyls and RuO₄), all four methods put the way from the gaseous precursor to the film too far uphill, by a mean 1.6 to 1.9 eV a molecule (47% to 57% of the mean size). Their spread doesn't show this error, and how it's shared among the steps is unknown.", "That check is of clean faces. Among spectators only two values were checked, water's binding among O on Ru and CO's barrier to burning among O on Rh (with 0.44 of a layer, against the measured 0.5), and the mean absolute error was 0.18 eV (20% of the mean size) in rev-vdW-DF2, 0.33 (37%) in r²SCAN+rVV10, 0.18 (21%) in optB88-vdW and 0.27 (30%) in RPBE. These are too few for a pass.", "A lower arrangement may exist. A fragment that is no step's reactant has seldom had such a start.", "Of 161 random states and tops on covered faces, a search twice as long from another seed found one lower by over 0.1 eV for 29 (18%), by 1.12 eV at most, and only a higher one for 25. It found one for 1 of the 2 that had none.", "In 14 random cases with no spin in the narrower cells, VASP's r²SCAN+rVV10 gave the saddles' heights over their two ends within 0.008 eV of this program's on average (1.0% of their mean size), and 0.04 eV at worst."], "search": "The learned potential PET-MAD relaxed 112 starts, and then 64 changes to the lowest. The starts brought the free molecule down onto the layer or into a hole in it, or took its poses from the clean face, so a lower form may lie behind a barrier. Some were set aside, as one of the slab's atoms left its site (4 starts); a spectator rose out of contact with the slab (1 start). Another learned potential relaxed the lowest again. DFT relaxed 4 of the proposed structures.", "reaction": "TiCpCl3(g) → TiCpCl3*", "its_energy_eV": {"covered": {"rev-vdW-DF2": -0.93, "r²SCAN+rVV10": -0.94, "optB88-vdW": -1.16, "RPBE": 0.55, "range": "1.71 eV, 191% of their mean size (0.23 eV without RPBE)", "signs": "differ, but only by RPBE's"}, "clean": {"rev-vdW-DF2": -0.93, "optB88-vdW": -1.08, "RPBE": -0.22}}, "rise_from_the_clean_face_eV": {"rev-vdW-DF2": 0.0, "optB88-vdW": -0.08, "RPBE": 0.77, "signs": "differ, but only by RPBE's"}, "in_rev-vdW-DF2": {"bonded": "Cl to 1 Al (×2)", "bonded_on_the_clean_face": "Cl to 1 Al (×2)", "bonds_to_the_slab_Å": {"Cl12–Al(s)": [2.54], "Cl13–Al(s)": [2.54]}, "own_bonds_Å": {"Ti1–C2": 2.38, "Ti1–C4": 2.39, "C2–C4": 1.41, "Ti1–C6": 2.33, "C4–C6": 1.42, "Ti1–C8": 2.3, "C6–C8": 1.42, "Ti1–C10": 2.32, "C2–C10": 1.42, "C8–C10": 1.42, "Ti1–Cl12": 2.37, "Ti1–Cl13": 2.37, "Ti1–Cl14": 2.24}, "bader_charge_e": -0.72, "bader_charges_e": {"Ti1": 1.71, "C2": -0.13, "C4": -0.12, "C6": -0.15, "C8": -0.14, "C10": -0.15, "Cl12": -0.74, "Cl13": -0.74, "Cl14": -0.6}, "work_function_eV": {"the_layer_alone": 4.44, "with_it": 4.0}, "moment_of_the_cell_μB": 0.56, "wavenumbers_cm-1": "34 42 50 56 65 77 83 109 118 131 147 157 231 251 280 334 360 419 593 595 794 796 818 828 830 887 906 1006 1009 1055 1058 1123 1252 1354 1359 1422 1429 3133 3135 3145 3155 3162", "to_the_nearest_spectators_Å": ["Cl13–H(l) 2.75", "Cl14–H(l) 2.81", "Cl14–H(l) 2.84"], "structure_Å": "Ti1 0.00 0.00 3.20; C2 0.63 -1.67 4.77; H3 1.22 -2.53 4.44; C4 -0.78 -1.60 4.79; H5 -1.46 -2.39 4.48; C6 -1.15 -0.29 5.21; H7 -2.16 0.09 5.29; C8 0.05 0.44 5.46; H9 0.11 1.48 5.77; C10 1.15 -0.41 5.18; H11 2.20 -0.14 5.24; Cl12 -1.86 -0.65 1.88; Cl13 1.81 -0.78 1.88; Cl14 0.12 2.20 2.76; Al(s) -1.83 -1.23 -0.60; Al(s) 1.97 -1.23 -0.61; H(l) 3.22 -3.13 1.68; H(l) 2.47 3.66 2.25; H(l) -1.62 4.38 2.21"}, "doubts": ["Some of these results are doubtful; see the notes after them."], "notes_on_the_results": {"doubts": ["TiCpCl3*, with the layer, moves an atom of the slab by about 1.45 Å, so it doesn't simply lie on the face as that was cut.", "TiCpCl3* has a moment, but r²SCAN+rVV10 would make the whole slab a magnet. So that method ran without spin, and its energy includes rev-vdW-DF2's change with spin, of -0.08 eV.", "TiCpCl3* has a moment in RPBE that differs from rev-vdW-DF2's by over 2 μB, so that energy may include the slab's own magnetism.", "TiCpCl3* on the clean face has a moment, but r²SCAN+rVV10 would make the whole slab a magnet. So that method ran without spin, and its energy includes rev-vdW-DF2's change with spin, of -0.10 eV.", "TiCpCl3* on the clean face has a moment in RPBE that differs from rev-vdW-DF2's by over 2 μB, so that energy may include the slab's own magnetism."]}, "run_times": ["a search for a fragment's layers with the learned potential PET-MAD (172 atoms): 9,040 s on 16 vCPUs (AMD EPYC).", "anneals by molecular dynamics, and relaxations with a learned potential, and not DFT (124 atoms): 92 s on one shared H100.", "relaxations with a learned potential, and not DFT, 2 runs (124 to 138 atoms): 2 s each on one shared H100.", "rev-vdW-DF2 relaxation of a slab in our DFT code, 9 runs (124 to 138 atoms): 232 to 932 s each on 16 vCPUs (AMD EPYC, Intel Xeon).", "rev-vdW-DF2 single point on a slab in our DFT code, with a search for lower electronic states, 6 runs (124 to 138 atoms): 28 to 1,204 s each on 16 vCPUs (AMD EPYC, Intel Xeon).", "a search for a fragment's poses with the learned potential PET-MAD (98 atoms): 738 s on 16 vCPUs (AMD EPYC).", "a search for a fragment's poses among spectators with the learned potential PET-MAD (138 atoms): 1,228 s on 16 vCPUs (AMD EPYC).", "r²SCAN+rVV10 single point on a slab in our DFT code, with a search for lower electronic states, 3 runs (124 to 138 atoms): 465 to 632 s each on 16 vCPUs (Intel Xeon).", "optB88-vdW single point on a slab in our DFT code, with a search for lower electronic states, 2 runs (124 atoms): 61 to 159 s each on 16 vCPUs (AMD EPYC, Intel Xeon).", "RPBE single point on a slab in our DFT code, with a search for lower electronic states, 2 runs (124 atoms): 44 to 52 s each on 16 vCPUs (AMD EPYC).", "rev-vdW-DF2 single point on a slab in our DFT code, with a search for lower electronic states (138 atoms): 185 s on 32 vCPUs (AMD EPYC).", "rev-vdW-DF2 force constants of an adsorbate by finite differences in our DFT code, 3 runs (138 atoms): 1,458 to 2,021 s each on 16 vCPUs (Intel Xeon).", "optB88-vdW single point on a slab in our DFT code, with a search for lower electronic states (138 atoms): 255 s on 32 vCPUs (AMD EPYC).", "RPBE single point on a slab in our DFT code, with a search for lower electronic states (138 atoms): 302 s on 32 vCPUs (AMD EPYC)."]}